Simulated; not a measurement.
{"formula": "LuB4", "space_group": "P4/mbm", "property": "Bader charges", "method": {"name": "r²SCAN, with Bader's analysis of the density", "program": "our DFT code", "known_error": "In our tests on over 100 crystals, our DFT code's and VASP's mean charges of an element differed by 0.01 e in the median, and by about 0.3 e at most, in perchlorates, where our DFT code's match a calculation with all the electrons."}, "notes": ["Sites are numbered by element in the order of the structure's list, and are given only where an element's atoms differ by 0.05 e or more.", "A Bader charge is not an oxidation state: in a salt it's usually smaller, and in an alloy it also counts how the atoms share the space.", "Our own script averages the atoms' charges, and gives any maximum of the density on a bond between two like atoms of a non-metal or metalloid to those atoms.", "Electrons between the atoms, as in an electride, count as an atom's unless the density has a maximum there."], "structure": {"cell": {"a": 7.015, "c": 3.962}, "sites": [["Lu", "4g", 0.1804, 0.6804, 0], ["B", "4e", 0, 0, 0.2023], ["B", "4h", 0.4131, 0.9131, 0.5], ["B", "8j", 0.0386, 0.1769, 0.5]], "relaxed_in": "r²SCAN", "starting_structure": "a calculated one from the Materials Project"}, "values": {"mean_charges_e": {"Lu": 1.78, "B": -0.45}, "charges_of_unlike_sites_e": {"B1": -0.49, "B2": -0.26, "B3": -0.52}, "mean_basin_volumes_Å3": {"Lu": 13.4, "B": 8.8}}, "ground_state": {"method": "r²SCAN", "program": "our DFT code", "energy_above_hull_meV_per_atom": 0, "magnetic_order": "none"}, "run_times": {"this_property": ["Our DFT code, r²SCAN single point with Bader charges (20 atoms, 448 k-points): 17 s on 16 vCPUs (AMD EPYC)."]}}